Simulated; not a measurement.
{"formula": "Li3Pb2PaS6", "space_group": "C2/m", "property": "refractive index and optical absorption", "method": {"name": "r²SCAN by independent particles, moved to HSE06's gap, without excitons, local fields, phonons or spin–orbit coupling", "program": "dft", "known_error": "In our tests on 54 crystals with direct gaps over 1.2 eV, it missed the refractive index measured below the gap by 3% on average, while Abbe numbers were about a quarter too high, and absorption near the edge was often only half the measured."}, "notes": ["If p, d or f levels of Pb and Pa form a band edge, spin–orbit coupling mixes them, which can brighten a weak or forbidden transition, though not one that parity forbids, and can shrink the spread between polarisations. r²SCAN misplaces the f levels of Pa, so the transitions from or to them are unreliable.", "The onsets share the error of HSE06's gap. In our three tests on gaps that end in an empty f level, HSE06 without spin–orbit coupling lay 0 to 1.1 eV above the measured optical gap.", "Coordinates of k are in the reciprocal axes of the conventional cell.", "The remaining notes are on the crystal's structure and ground state.", "Few compounds of Pa have been made, so a missing competing phase is likelier than usual.", "With spin–orbit coupling a gap in r²SCAN is usually too narrow, so it needn't be nearer the real one than the gap without."], "caution": "Some of these results are doubtful; see the notes after them.", "structure": {"cell": {"a": 7.004, "b": 12.561, "c": 6.555, "beta": 109.31}, "sites": [["Li", "2a", 0, 0, 0], ["Li", "4g", 0, 0.3662, 0], ["Pb", "4h", 0, 0.1725, 0.5], ["Pa", "2d", 0, 0.5, 0.5], ["S", "4i", 0.2647, 0, 0.7452], ["S", "8j", 0.2276, 0.3515, 0.7568]], "relaxed_in": "r²SCAN", "starting_structure": "a calculated one from the Alexandria database"}, "values": {"refractive_index_at_long_wavelengths": 2.53, "electronic_permittivity": 6.38, "refractive_index_at_589_nm": 2.69, "refractive_index_at_589_nm_by_polarisation": {"nearly perpendicular to the ab plane": 2.55, "at 7° from a": 2.74, "along b": 2.78}, "birefringence_at_long_wavelengths": 0.186, "birefringence_at_589_nm": 0.233, "abbe_number": null, "onset_of_direct_absorption_at_1_per_μm_eV": 3.04, "onset_above_band_gap_eV": 0.7, "onset_of_direct_absorption_at_10_per_μm_eV": 3.54, "direct_absorption_at_589_nm_per_μm": 0, "efficiency_of_an_ideal_solar_cell_0.5_μm_thick_by_direct_absorption_percent": 4.0}, "ground_state": {"method": "r²SCAN", "program": "dft", "energy_above_hull_meV_per_atom": 15, "magnetic_order": "none"}, "notes_on_the_results": {"notes": ["Every transition is moved up by 0.85 eV, which makes the least direct gap 2.44 eV, as in HSE06. The band gap in HSE06 is 2.35 eV, and without phonons nothing is absorbed between the two.", "The transition across r²SCAN's least direct gap, at the zone-boundary point k = (0, 1, 0), is forbidden or nearly so: its Kane energy 2|p|²/m is under 0.01 eV. The first transition at that point whose mean Kane energy is 1 eV or more lies 2.07 eV higher.", "Direct absorption that is under 1 per μm, but can still matter in a thick piece, begins at the least direct gap of 2.44 eV.", "Some polarisation reaches 1 per μm at 2.99 eV, and at 3.10 eV all of them do, a spread of 0.10 eV. The first polarisation lies along a and the last along b, 90° apart.", "Up to 9 eV, the mean ε₂, smoothed by 0.1 eV, has peaks of 14 at 5.9 eV and 5.2 at 8.4 eV.", "The mean index rises by 0.1476 from 656 to 486 nm, for an Abbe number of 11.5, which doesn't count, since the crystal absorbs at or near those wavelengths.", "Sunlight (AM1.5G) offers 8.2 mA/cm² above the band gap of 2.35 eV, of which a film 500 nm thick on a mirror, with no reflection at its front, absorbs 2.2 by direct transitions. With only the radiative loss of a perfect absorber with that gap, a film's efficiency would be 4.0%.", "Spin–orbit coupling, which is left out, narrows the least direct gap by 0.12 eV, and may move the onsets by as much.", "The remaining notes are on the crystal's structure and ground state.", "Spin–orbit coupling narrows the gap in r²SCAN little, if at all. In our tests on such compounds of Pb, Bi or Po, that gap was typically 20 to 30% narrower than HSE06's, which may itself be too wide."]}, "run_times": {"this_property": ["HSE06 single point with band energies (12 atoms, 36 k-points, bands at 4 k-points): 1.7 min on 16 vCPUs (Intel Xeon).", "r²SCAN single point with independent-particle optics (12 atoms, 80 k-points, 107 bands, k·p interpolation between the k-points): 2.0 min on 4 vCPUs (Intel Xeon).", "r²SCAN single point with independent-particle optics (12 atoms, 80 k-points, 1 k-point for the optics, 33 empty bands): 43 s on 4 vCPUs (Intel Xeon).", "Together these used 38 vCPU-minutes."]}}